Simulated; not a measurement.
{"formula": "La3Ni4P4", "space_group": "Immm", "property": "Bader charges", "method": {"name": "r²SCAN, with Bader's analysis of the density", "program": "our DFT code", "known_error": "In our tests on over 100 crystals, our DFT code's and VASP's mean charges of an element differed by 0.01 e in the median, and by about 0.3 e at most, in perchlorates, where our DFT code's match a calculation with all the electrons."}, "notes": ["Sites are numbered by element in the order of the structure's list, and are given only where an element's atoms differ by 0.05 e or more.", "A Bader charge is not an oxidation state: in a salt it's usually smaller, and in an alloy it also counts how the atoms share the space.", "Our own script averages the atoms' charges, and gives any maximum of the density on a bond between two like atoms of a non-metal or metalloid to those atoms.", "Electrons between the atoms, as in an electride, count as an atom's unless the density has a maximum there."], "values": {"mean_charges_e": {"La": 1.52, "Ni": -0.17, "P": -0.97}, "charges_of_unlike_sites_e": {"Ni1": -0.01, "Ni2": -0.33, "P1": -1.01, "P2": -0.93}, "mean_basin_volumes_Å3": {"La": 20.1, "Ni": 13.6, "P": 18.9}}, "structure": {"cell": {"a": 3.988, "b": 4.126, "c": 23.135}, "sites": [["La", "2a", 0, 0, 0], ["La", "4j", 0.5, 0, 0.1511], ["Ni", "4i", 0, 0, 0.2492], ["Ni", "4j", 0.5, 0, 0.4033], ["P", "4i", 0, 0, 0.4473], ["P", "4j", 0.5, 0, 0.3024]], "relaxed_in": "r²SCAN", "starting_structure": "a calculated one from the Alexandria database"}, "ground_state": {"method": "r²SCAN", "program": "our DFT code", "energy_above_hull_meV_per_atom": 35, "magnetic_order": "none"}, "run_times": {"this_property": ["Our DFT code, r²SCAN single point with Bader charges (11 atoms, 560 k-points): 17 s on 16 vCPUs (AMD EPYC)."]}}